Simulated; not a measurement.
{"material": "amorphous SiO₂/largely crystalline HfO₂ with an oxide layer of 75% Be and 25% Ca", "family": "dipole layers between amorphous silica and largely crystalline hafnia", "design": {"dopant": "Be", "codopant": "Ca", "share": 25}, "added_cations_1e14_per_cm2": {"Be": 5.44, "Ca": 1.81}, "method": "Learned potentials made this structure. NEP89 quenched the two films, and PET-MAD relaxed them, and then, with every mass set to 25 u, melted the middle of the stack at 5000 K, held it at 3200 K for 4.5 ps, cooled it to 1400 K in 9 ps and then to 100 K, and relaxed it. r²SCAN at 500 eV (PAW, Γ point, dipole correction) then relaxed it for up to 12 steps, towards 0.12 eV/Å. Atoms tagged 0 stayed where the potentials put them, and those tagged 2 moved as one body. The undoped stacks' and crystalline oxides' values were calculated beforehand in the DFT code, with the same PAW files. A threshold shift is the vacuum step of a blank, which is the same stack with a layer of HfO₂, less this stack's.", "check_against_measurements": "This method missed its check: for six elements, differences between mean shifts were 0.32 V off, where 0.25 was allowed and predicting no change gives 0.44. That supports a large change's direction, and not its size. The other quantities are unchecked. No measured shift was compared for Be. No measured shift was compared for Ca.", "limits": "There is no silicon channel, gate metal or fixed charge, and the layer was put at the interface by hand. The potentials have no explicit long-range electrostatics. PET-MAD's energies favour large dipoles more than r²SCAN's do, so it probably exaggerates differences between layers. The slab's free faces can set its gap. The melt's height is fixed by an assumed volume for each oxide, which the added thickness mostly repeats.", "note": "This is one small glass. Its step scatters from glass to glass by 0.6 to 1.2 V, depending on the layer, so only the mean of many is a prediction. A state's shares are as the DFT code divides it among the atoms, and another division would give other shares.", "zero_of_the_shifts": "The blank only adds HfO₂ to HfO₂, which should shift nothing, yet its vacuum step lies 0.26 ± 0.05 V from that of the stack with no layer, for an unknown cause. So the zero of these shifts is unsure by about that much, and those from the blank were mostly more negative than the measured ones. This layer's mean shift is negative from the blank and positive from the stack with no layer, so the calculation doesn't show which way it moves a threshold.", "threshold_shift_of_all_cells_V": {"mean": -0.222, "standard_error": 0.069, "cells": 128, "mean_from_the_stack_with_no_layer": 0.042}, "r2SCAN": {"vacuum_step_hafnia_less_silica_eV": -1.197, "slab_gap_eV": 4.072, "highest_filled_state_shares": {"O": 0.94, "Si": 0.03, "Hf": 0.01, "Ca": 0.02, "Be": 0.0}, "lowest_empty_state_shares": {"O": 0.43, "Si": 0.0, "Hf": 0.53, "Ca": 0.02, "Be": 0.01}, "threshold_shift_V": 0.281, "largest_force_left_eV_per_angstrom": 0.107, "dopants": {"Be": {"effective_coordination_number": 3.24, "oxygen_bond_angstrom": 1.58, "share_of_its_oxygens_on_Si": 0.35, "share_of_its_oxygens_on_Hf": 0.9}, "Ca": {"effective_coordination_number": 3.98, "oxygen_bond_angstrom": 2.303, "share_of_its_oxygens_on_Si": 0.4, "share_of_its_oxygens_on_Hf": 0.8}}, "Si_O_Si_bridges": 41, "oxygens_on_one_Si": 14, "O_O_bonds": 0}, "structure_from_the_learned_potentials": {"cell_angstrom": [10.5, 10.5, 28.0], "elements": "O O O O O O O O O O Si O O Si O Si O Si Si Si O O Si O Si Si O O O O O O O O O Si Si Si Si O O O O Si Si Si Si O O O O O O Si O Si Si Si O Si Si O O O Si O O O O O O O O O Hf O O Hf O O O O Hf Hf O Hf Hf O O O O O O O Hf Hf Hf O O O Hf O O O O Hf O O O O O Hf Hf O O O O Hf O O O Hf Hf O O Hf Hf O O O Hf O Hf O O Hf Hf O Hf O Hf O O O Ca O O Be Be O Be O Be O Be O Ca Be O O", "tags": "1111110101100110011011001100011111101000000011001010110101000101010000002122121222221111211211111221122111122212122222112121221122222111112122111111111111111111", "positions_angstrom": [[0.794, 9.41, 14.359], [0.957, 6.61, 14.62], [9.442, 9.746, 10.861], [1.155, 0.51, 10.224], [9.775, 5.128, 11.216], [9.258, 8.102, 14.898], [4.453, 9.65, 6.823], [1.09, 4.155, 12.82], [8.537, 1.467, 6.375], [8.592, 7.241, 10.502], [0.873, 5.432, 15.746], [7.376, 3.233, 5.062], [0.946, 4.693, 7.064], [2.519, 3.366, 12.865], [5.69, 0.246, 10.681], [6.876, 3.673, 8.985], [5.668, 2.308, 6.587], [5.641, 0.537, 12.275], [1.262, 2.146, 10.367], [7.638, 4.477, 6.103], [7.515, 4.731, 10.039], [6.991, 2.122, 9.458], [7.037, 1.801, 5.847], [3.736, 7.984, 8.882], [10.183, 3.848, 12.09], [10.33, 10.247, 9.604], [4.227, 7.091, 6.476], [0.634, 2.072, 6.655], [2.06, 8.692, 6.957], [7.995, 8.58, 12.682], [3.706, 4.415, 12.826], [4.097, 5.853, 10.553], [0.025, 4.107, 15.397], [10.361, 2.619, 11.039], [4.602, 6.944, 13.04], [10.15, 5.696, 7.087], [9.124, 8.314, 11.575], [1.544, 3.213, 7.393], [5.978, 0.838, 9.234], [6.539, 0.26, 5.47], [0.088, 8.867, 8.789], [5.784, 6.479, 8.452], [7.687, 3.846, 7.601], [4.573, 2.698, 7.713], [4.734, 8.359, 12.112], [4.784, 6.998, 9.671], [0.469, 8.68, 7.207], [9.09, 5.178, 5.962], [5.566, 7.929, 10.763], [5.279, 3.87, 8.627], [3.27, 8.887, 11.863], [10.352, 9.984, 6.431], [2.386, 2.35, 11.539], [7.846, 8.772, 14.264], [9.738, 0.863, 8.562], [0.192, 7.93, 14.049], [5.798, 6.813, 6.845], [8.834, 5.71, 10.044], [4.536, 1.378, 8.668], [9.944, 0.983, 6.961], [3.575, 8.362, 7.293], [6.678, 5.28, 13.653], [6.461, 5.6, 6.016], [2.506, 2.459, 14.279], [6.073, 9.755, 6.686], [6.768, 1.611, 12.703], [9.519, 5.755, 8.58], [6.605, 8.215, 6.534], [3.15, 3.108, 7.052], [6.627, 10.364, 8.102], [1.504, 2.949, 8.98], [10.481, 7.232, 6.69], [4.625, 1.363, 21.121], [0.313, 8.8, 17.16], [1.123, 8.084, 22.511], [1.12, 9.338, 20.927], [6.38, 0.238, 19.228], [6.371, 5.499, 21.41], [5.969, 1.171, 16.462], [1.125, 6.612, 21.123], [6.371, 4.125, 22.881], [8.119, 9.34, 20.928], [9.872, 5.501, 21.41], [4.624, 2.832, 22.512], [5.127, 3.019, 18.378], [1.258, 9.765, 18.725], [6.413, 3.336, 16.772], [9.828, 10.362, 19.335], [8.122, 6.615, 21.12], [8.783, 7.577, 18.143], [2.872, 0.448, 19.269], [1.126, 4.087, 20.931], [6.306, 5.467, 16.57], [6.384, 7.906, 18.576], [4.323, 7.685, 18.323], [1.422, 2.514, 16.296], [1.252, 4.954, 18.585], [2.874, 1.685, 22.938], [2.872, 4.126, 22.889], [7.956, 2.927, 15.38], [7.486, 5.969, 18.208], [9.868, 1.686, 22.938], [2.874, 6.936, 22.938], [4.223, 7.423, 16.303], [2.14, 4.694, 16.481], [5.557, 6.397, 14.82], [3.19, 5.257, 19.207], [6.372, 9.376, 22.886], [8.123, 1.368, 21.112], [4.622, 6.615, 21.119], [3.77, 10.044, 15.01], [9.87, 0.25, 21.411], [4.605, 0.957, 18.34], [6.371, 6.934, 22.937], [9.872, 6.936, 22.936], [4.628, 9.339, 20.926], [4.62, 4.087, 20.929], [2.872, 0.25, 21.41], [2.462, 8.125, 18.783], [9.905, 5.268, 19.351], [1.121, 1.363, 21.127], [4.28, 1.447, 14.988], [4.624, 8.084, 22.51], [3.336, 1.83, 16.742], [2.873, 9.377, 22.879], [8.122, 2.834, 22.507], [7.045, 3.35, 13.651], [5.974, 5.399, 19.317], [8.122, 4.092, 20.925], [6.377, 1.683, 22.935], [8.121, 8.084, 22.512], [9.871, 4.128, 22.882], [6.375, 0.247, 21.41], [0.27, 6.152, 17.093], [5.661, 9.507, 12.879], [10.102, 10.281, 15.893], [7.904, 9.369, 18.814], [10.334, 1.67, 15.176], [1.122, 2.836, 22.515], [9.1, 3.445, 13.224], [2.873, 5.498, 21.415], [9.867, 9.377, 22.883], [0.99, 0.636, 17.116], [0.759, 3.133, 18.118], [9.251, 2.932, 19.23], [4.42, 9.564, 17.527], [7.929, 3.996, 17.885], [4.69, 4.328, 19.325], [10.113, 7.497, 17.426], [6.661, 7.966, 14.977], [4.094, 5.68, 12.053], [5.42, 3.246, 14.946], [4.08, 9.035, 16.076], [4.301, 1.192, 12.917], [7.287, 0.378, 16.093], [7.937, 10.308, 14.771], [2.298, 10.454, 12.821], [9.5, 3.022, 14.836], [8.346, 10.436, 17.137], [10.418, 7.793, 12.452]]}, "structure_after_r2SCAN": {"cell_angstrom": [10.5, 10.5, 28.0], "elements": "O O O O O O O O O O Si O O Si O Si O Si Si Si O O Si O Si Si O O O O O O O O O Si Si Si Si O O O O Si Si Si Si O O O O O O Si O Si Si Si O Si Si O O O Si O O O O O O O O O Hf O O Hf O O O O Hf Hf O Hf Hf O O O O O O O Hf Hf Hf O O O Hf O O O O Hf O O O O O Hf Hf O O O O Hf O O O Hf Hf O O Hf Hf O O O Hf O Hf O O Hf Hf O Hf O Hf O O O Ca O O Be Be O Be O Be O Be O Ca Be O O", "tags": "1111110101100110011011001100011111101000000011001010110101000101010000002122121222221111211211111221122111122212122222112121221122222111112122111111111111111111", "positions_angstrom": [[0.758, 9.441, 14.196], [0.942, 6.633, 14.432], [9.324, 9.777, 10.794], [1.111, 0.502, 10.249], [9.765, 5.183, 11.196], [9.249, 8.108, 14.766], [4.453, 9.65, 6.823], [1.07, 4.169, 12.757], [8.537, 1.467, 6.375], [8.514, 7.259, 10.401], [0.824, 5.46, 15.563], [7.376, 3.233, 5.062], [0.946, 4.693, 7.064], [2.5, 3.384, 12.797], [5.703, 0.203, 10.657], [6.876, 3.673, 8.985], [5.668, 2.308, 6.587], [5.634, 0.524, 12.237], [1.228, 2.144, 10.349], [7.638, 4.477, 6.103], [7.508, 4.724, 10.041], [6.987, 2.122, 9.463], [7.037, 1.801, 5.847], [3.736, 7.984, 8.882], [10.157, 3.877, 12.034], [10.299, 10.244, 9.597], [4.227, 7.091, 6.476], [0.634, 2.072, 6.655], [2.06, 8.692, 6.957], [7.917, 8.519, 12.593], [3.693, 4.422, 12.771], [4.094, 5.852, 10.532], [-0.064, 4.156, 15.269], [10.328, 2.649, 10.985], [4.582, 6.952, 13.01], [10.15, 5.696, 7.087], [9.042, 8.325, 11.476], [1.544, 3.213, 7.393], [5.978, 0.838, 9.234], [6.539, 0.26, 5.47], [0.088, 8.867, 8.789], [5.784, 6.479, 8.452], [7.687, 3.846, 7.601], [4.573, 2.698, 7.713], [4.723, 8.358, 12.091], [4.784, 6.999, 9.664], [0.469, 8.68, 7.207], [9.09, 5.178, 5.962], [5.573, 7.919, 10.757], [5.279, 3.87, 8.627], [3.276, 8.897, 11.803], [10.352, 9.984, 6.431], [2.365, 2.355, 11.494], [7.814, 8.768, 14.167], [9.738, 0.863, 8.562], [0.169, 7.958, 13.889], [5.798, 6.813, 6.845], [8.809, 5.724, 10.021], [4.536, 1.378, 8.668], [9.944, 0.983, 6.961], [3.575, 8.362, 7.293], [6.693, 5.315, 13.574], [6.461, 5.6, 6.016], [2.483, 2.463, 14.187], [6.073, 9.755, 6.686], [6.746, 1.61, 12.66], [9.519, 5.755, 8.58], [6.605, 8.215, 6.534], [3.15, 3.108, 7.052], [6.627, 10.364, 8.102], [1.504, 2.949, 8.98], [10.481, 7.232, 6.69], [4.542, 1.39, 20.921], [0.294, 8.84, 16.97], [1.04, 8.111, 22.311], [1.038, 9.365, 20.728], [6.334, 0.285, 19.056], [6.289, 5.527, 21.21], [5.936, 1.19, 16.317], [1.042, 6.64, 20.923], [6.288, 4.152, 22.681], [8.036, 9.367, 20.728], [9.79, 5.528, 21.211], [4.542, 2.86, 22.312], [5.06, 3.056, 18.222], [1.208, 9.78, 18.544], [6.396, 3.382, 16.67], [9.764, 10.404, 19.148], [8.039, 6.642, 20.92], [8.722, 7.647, 17.872], [2.799, 0.479, 19.093], [1.043, 4.114, 20.731], [6.407, 5.489, 16.478], [6.383, 7.907, 18.545], [4.329, 7.725, 18.258], [1.391, 2.538, 16.15], [1.182, 5.02, 18.391], [2.792, 1.712, 22.738], [2.789, 4.153, 22.689], [7.921, 2.9, 15.276], [7.575, 5.942, 18.169], [9.785, 1.713, 22.738], [2.792, 6.963, 22.738], [4.249, 7.422, 16.232], [2.094, 4.726, 16.298], [5.566, 6.392, 14.777], [3.115, 5.28, 19.019], [6.289, 9.403, 22.686], [8.04, 1.395, 20.912], [4.54, 6.642, 20.919], [3.745, 10.046, 14.927], [9.787, 0.277, 21.211], [4.544, 0.993, 18.205], [6.288, 6.961, 22.738], [9.79, 6.963, 22.737], [4.546, 9.366, 20.726], [4.537, 4.115, 20.73], [2.789, 0.277, 21.211], [2.435, 8.156, 18.638], [9.778, 5.351, 19.127], [1.039, 1.39, 20.928], [4.274, 1.451, 14.902], [4.541, 8.111, 22.31], [3.291, 1.839, 16.619], [2.79, 9.404, 22.68], [8.04, 2.861, 22.307], [7.005, 3.377, 13.563], [5.917, 5.412, 19.132], [8.04, 4.119, 20.725], [6.294, 1.71, 22.735], [8.039, 8.112, 22.312], [9.788, 4.155, 22.682], [6.292, 0.275, 21.21], [0.234, 6.214, 16.898], [5.643, 9.509, 12.868], [10.069, 10.327, 15.727], [7.851, 9.41, 18.622], [10.317, 1.708, 15.008], [1.04, 2.863, 22.315], [9.055, 3.461, 13.136], [2.791, 5.525, 21.215], [9.785, 9.404, 22.683], [0.94, 0.68, 16.964], [0.716, 3.192, 17.958], [9.252, 2.864, 19.069], [4.423, 9.581, 17.426], [7.912, 3.945, 17.8], [4.629, 4.36, 19.135], [10.043, 7.556, 17.154], [6.655, 7.972, 14.924], [4.086, 5.701, 12.031], [5.382, 3.293, 14.849], [4.099, 9.03, 15.984], [4.284, 1.192, 12.835], [7.279, 0.458, 15.915], [7.928, 10.318, 14.619], [2.298, 10.469, 12.747], [9.451, 3.038, 14.72], [8.322, 10.524, 16.972], [10.369, 7.829, 12.301]]}, "run_times": ["melt and quench of 2 cells with the learned potential PET-MAD, 64 runs (160 atoms): 3,147 to 11,234 s each on 4 vCPUs (AMD EPYC, Intel Xeon).", "r²SCAN relaxation, 128 runs (160 atoms): 100 to 1,109 s each on 16 vCPUs (AMD EPYC, Intel Xeon).", "HSE06 single point, 4 runs (160 atoms): 388 to 697 s each on 16 vCPUs (AMD EPYC, Intel Xeon)."]}